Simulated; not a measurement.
{"formula": "Sc2Pt2Ga3Al", "space_group": "Cm", "property": "relaxed structure and formation energy", "method": {"name": "r²SCAN", "program": "dft", "known_error": "On alloys and other crystals with few anions or none in our tests, it missed measured formation enthalpies by 0.05 eV per atom and volumes by 1.5% on average. Its competing phases and elements may have used any of our builds. Put on one zero, their energies agreed within 0.13 meV per atom in nine of ten, but about one magnetic run in fifty ended in another state."}, "notes": ["A learned potential took the relaxation's first steps, and DFT finished it. No distortion of lower symmetry was looked for, except any that an order of spins or orbitals brings, so the crystal may be unstable against one.", "The values with spin–orbit coupling rest on a further run, with no atom moved. All the others leave it out.", "The hull is built from a list of measured and predicted phases of these elements, in the same method. Most of those were relaxed by a learned potential and then loosely by DFT, which in a few left the potential's cell as it was.", "In our tests the cohesive energies of 22 transition metals missed by 0.4 eV per atom on average, and a compound carries its elements' errors in proportion.", "The states at the Fermi level are averaged over about 0.1 eV.", "A label such as Sc1 counts that element's sites, in the structure's order.", "The formation energy is relative to hcp Sc (ferromagnetic in r²SCAN, unlike the real metal; the moments lower that metal by about 40 meV per Sc atom), fcc Pt, α-Ga and fcc Al.", "Our list of phases has no other structure of this formula, so none was compared."], "structure": {"cell": {"a": 9.744, "b": 4.207, "c": 6.616, "beta": 90.29}, "sites": [["Sc", "2a", 0, 0, 0], ["Sc", "2a", 0.1616, 0, 0.5055], ["Pt", "2a", 0.2836, 0, 0.0022], ["Pt", "2a", 0.8735, 0, 0.5034], ["Ga", "2a", 0.4504, 0, 0.7022], ["Ga", "2a", 0.4527, 0, 0.2996], ["Ga", "2a", 0.7082, 0, 0.7997], ["Al", "2a", 0.7194, 0, 0.1991]], "relaxed_in": "r²SCAN", "before_relaxation": {"source": "a calculated one from the Open Quantum Materials Database", "space_group": "Cm", "cell": {"a": 9.807, "b": 4.223, "c": 6.661, "beta": 90.27}, "sites": [["Sc", "2a", 0, 0, 0], ["Sc", "2a", 0.1605, 0, 0.5036], ["Pt", "2a", 0.2832, 0, 0.002], ["Pt", "2a", 0.8726, 0, 0.5008], ["Ga", "2a", 0.4503, 0, 0.7022], ["Ga", "2a", 0.453, 0, 0.2979], ["Ga", "2a", 0.7083, 0, 0.7978], ["Al", "2a", 0.7176, 0, 0.1982]]}}, "values": {"formation_energy_eV_per_atom": -0.981, "energy_above_hull_meV_per_atom": 17, "cohesive_energy_eV_per_atom": 4.92, "band_gap_eV": 0.0, "states_at_fermi_level_per_eV_per_atom": 0.35, "unenhanced_sommerfeld_coefficient_mJ_per_K2_per_mol_of_atoms": 0.83, "density_g_per_cm3": 8.77, "volume_Å3_per_atom": 16.95, "magnetic_order": "none", "formation_energy_with_spin_orbit_eV_per_atom": -0.974, "band_gap_with_spin_orbit_eV": 0.0, "states_at_fermi_level_with_spin_orbit_per_eV_per_atom": 0.36, "dimensions_of_bonding": 3, "is_polar": true, "nearest_neighbours_Å": {"Pt–Al": 2.51, "Pt–Ga": 2.54, "Sc–Pt": 2.76}, "neighbours": {"Sc1": "3 Pt (1 at 2.76 and 2 at 2.98 Å), 7 Ga at 2.92 to 3.21 Å, 3 Al (1 at 3.04 and 2 at 3.27 Å) and 2 Sc at 3.64 and 3.69 Å [2 more Pt at 3.50 to 3.56 Å]", "Sc2": "3 Pt (1 at 2.81 and 2 at 2.95 Å), 8 Ga at 2.90 to 3.22 Å, 2 Al at 2.98 Å and 2 Sc at 3.64 and 3.69 Å [2 more Pt at 3.49 to 3.54 Å]", "Pt1": "2 Al at 2.55 Å, 4 Ga (1 at 2.56, 1 at 2.57 and 2 at 2.60 Å) and 3 Sc (1 at 2.76 and 2 at 2.98 Å)", "Pt2": "1 Al at 2.51 Å, 5 Ga (1 at 2.54, 2 at 2.59 and 2 at 2.62 Å) and 3 Sc (1 at 2.81 and 2 at 2.95 Å)", "Ga1": "3 Pt (1 at 2.57 and 2 at 2.59 Å), 2 Ga at 2.59 and 2.66 Å and 5 Sc (2 at 2.92, 1 at 3.09 and 2 at 3.22 Å)", "Ga2 and Ga3": "3 Pt at 2.54 to 2.62 Å, 1 Ga at 2.59 to 2.66 Å, 1 Al at 2.64 to 2.68 Å and 5 Sc at 2.90 to 3.22 Å [more Al from 3.17 Å]", "Al": "3 Pt (1 at 2.51 and 2 at 2.55 Å), 2 Ga at 2.64 and 2.68 Å and 5 Sc (2 at 2.98, 1 at 3.04 and 2 at 3.27 Å) [2 more Ga at 3.17 Å]"}, "lowest_mixture_of_other_formulas": [{"formula": "Sc3PtGa5", "space_group": "P-62m", "share_of_atoms": 0.375, "formation_energy_eV_per_atom": -0.868, "structure_is_by_analogy": true}, {"formula": "ScPtGa", "space_group": "Pnma", "share_of_atoms": 0.25, "formation_energy_eV_per_atom": -1.152, "structure_is_from": "the Materials Project"}, {"formula": "Pt2Al3", "space_group": "P-3m1", "share_of_atoms": 0.208, "formation_energy_eV_per_atom": -1.083, "structure_is_from": "the Materials Project"}, {"formula": "ScPtGa2", "space_group": "Cmcm", "share_of_atoms": 0.167, "formation_energy_eV_per_atom": -0.954, "structure_is_by_analogy": true}], "energy_above_that_mixture_meV_per_atom": 17}, "notes_on_the_results": {"notes": ["No lower state came from starting with parallel or opposed spins."]}, "run_times": {"relaxation_and_ground_state": ["The learned potential PET-MAD, first guess at the structure, which DFT may not use (8 atoms): 9 s on 4 vCPUs (Intel Xeon).", "r²SCAN single point, 7 runs (8 atoms): from 13 s (288 k-points, light settings) to 39 s (240 k-points, spin-polarised, light settings) on 4 vCPUs (AMD EPYC), summing to 2.9 min.", "r²SCAN single point, 5 runs: from 14 s (8 atoms, 750 k-points) to 41 s (16 atoms, 144 k-points, spin-polarised, light settings) on 16 vCPUs (AMD EPYC), summing to 2.0 min.", "r²SCAN relaxation (8 atoms, 288 k-points, 5 steps): 13 s on 16 vCPUs (AMD EPYC).", "r²SCAN single point with band energies (8 atoms, 320 k-points, bands at 424 k-points): 11 s on 16 vCPUs (AMD EPYC).", "r²SCAN single point with density of states (8 atoms, 162 k-points, 1,296-point k-mesh for the density of states): 14 s on 16 vCPUs (AMD EPYC).", "r²SCAN+SOC single point with density of states (8 atoms, 162 k-points, 1,296-point k-mesh for the density of states): 28 s on 16 vCPUs (AMD EPYC).", "Together these used 62 vCPU-minutes."]}}